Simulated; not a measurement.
{"formula": "CaPd3Au", "space_group": "Imma", "property": "electric field gradients and quadrupole couplings", "method": {"name": "r²SCAN", "program": "our DFT code", "known_error": "These runs use's own PAW data, which differ from the ground state's."}, "notes": ["The gradients are for atoms at rest. Vzz is the tensor's principal value of largest size. A coupling is the size of eQVzz/h, for the isotope's tabulated quadrupole moment Q (Stone, IAEA, INDC(NDS)-0833, 2021). A site's number counts its element's sites in the structure's order.", "Spin–orbit coupling is left out, which can move the gradients at and beside Au. In our tests it moved some heavy elements' by next to nothing, and Bi's in Bi₂Se₃ by over half."], "caution": "Some of these results are doubtful; see the notes after them.", "structure": {"cell": {"a": 5.285, "b": 7.444, "c": 9.497}, "sites": [["Ca", "4e", 0, 0.25, 0.4993], ["Pd", "4e", 0, 0.25, 0.2053], ["Pd", "8g", 0.25, 0.5659, 0.25], ["Au", "4a", 0, 0, 0]], "relaxed_in": "r²SCAN", "starting_structure": "a calculated one from the Alexandria database"}, "values": {"sites": {"Ca": {"Vzz_1e21_V_per_m2": 2.45, "asymmetry": 0.88, "isotope": "43Ca", "quadrupole_coupling_size_MHz": 2.41, "highest_NQR_line_MHz": 0.474}, "Pd1": {"Vzz_1e21_V_per_m2": 4.13, "asymmetry": 0.59, "isotope": "105Pd", "quadrupole_coupling_size_MHz": 66.0, "highest_NQR_line_MHz": 18.7}, "Pd2": {"Vzz_1e21_V_per_m2": 4.69, "asymmetry": 0.98, "isotope": "105Pd", "quadrupole_coupling_size_MHz": 74.8, "highest_NQR_line_MHz": 19.9}, "Au": {"Vzz_1e21_V_per_m2": -27.7, "asymmetry": 0.24, "Vzz_axis": "at 36° to its shortest bond (to Pd)", "isotope": "197Au", "quadrupole_coupling_size_MHz": 366, "highest_NQR_line_MHz": 185}}}, "ground_state": {"method": "r²SCAN", "program": "our DFT code", "energy_above_hull_meV_per_atom": 52, "magnetic_order": "none"}, "notes_on_the_results": {"notes": ["By Löwdin's projections in our DFT code, Au's d orbitals hold 9.72 electrons, and dxy + dx²−y² − (dxz + dyz)/2 − dz² is +0.05, with z along the axis of Vzz. These counts move charge from anions to cations, so they compare only between sites with like neighbours, and to about 0.03 electron. A positive imbalance makes Vzz more positive, but uneven p orbitals, which aren't counted, often outweigh it.", "The gradient at Pd1 and Pd2 is what is left of large parts that cancel. In our repeats of gradients over 0.3 × 10²¹ V/m² that passed our other checks, our DFT code's and VASP's sizes differed by over a quarter at 3 of 36 sites of Pd.", "The gradient at Au is less sure than the known error says. Those of linear gold(I) were 11 to 38% too small, and those of square-planar gold(III) up to 1.9 mm/s off, most of all where the measured one is near zero.", "At Ca, Pd1 and Pd2, a coarser mesh of k-points may change the gradient by up to a quarter, or by 0.04 × 10²¹ V/m² where it is small.", "Where the asymmetry is near 1, Vzz's sign and axis say little."]}, "run_times": {"this_property": ["Our DFT code, r²SCAN single point with electric field gradients (10 atoms, 2,304 k-points): 27 s on 16 vCPUs (Intel Xeon).", "Our DFT code, r²SCAN single point with electric field gradients on a coarser k-mesh as a check (10 atoms, 1,152 k-points): 2.3 min on 4 vCPUs (Intel Xeon).", "Our DFT code, r²SCAN single point (10 atoms, 576 k-points): 51 s on 4 vCPUs (Intel Xeon).", "Together these used 20 vCPU-minutes."]}}